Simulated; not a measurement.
{"step": "Rh(CH2CHCHCH2)(Cp)* → Rh(CH2CHCCH2)(Cp)* + H*", "covered_by": "(Cp)*, 3 in the cell, or 1.7 a nm²", "abbreviations": {"Cp": "cyclopentadienyl, C5H5"}, "face": "Rh(211)", "about": "Part of a network of reactions for the thermal atomic layer deposition of Rh on itself. The slab was cut from the crystal at rev-vdW-DF2's lattice (a = 3.811 Å), and is 8.4 Å thick, with its lowest 50% of atoms held. It has (111) terraces three atoms wide, between (100) steps. In rev-vdW-DF2's tests of this slab with Cl, CO and an adatom, a finer k-mesh than the energies' moved an energy of adsorption by up to 0.02 eV (1.3%), a wider cell (where the site was the same) by 0.006 eV (0.4%), and more held layers by 0.03 eV (1.7%), where the percentages are of those energies' mean size. The clean slab has no moment in rev-vdW-DF2, but r²SCAN+rVV10 has a magnetic state that is 2 meV an atom lower, which isn't used.", "method": "Plane-wave PAW DFT in our DFT code. rev-vdW-DF2 made the structures and vibrations, from starts that learned potentials proposed, and r²SCAN+rVV10, optB88-vdW and RPBE are single points on those structures. optB88-vdW is close kin to rev-vdW-DF2, so their agreement shows little. RPBE has no dispersion, so it binds large fragments too weakly, to the slab and to each other. A star marks what is adsorbed. Energies are electronic, with no zero-point energy unless they say so. PET-MAD ran with D3 dispersion. The slab is Rh120, with its lowest 60 atoms held, in a cell of 1.78 nm² by 25 Å, with a dipole correction. Its k-mesh is 2×2 shifted for structures and 2×2 shifted for energies, which are extrapolated from a Gaussian smearing of 0.2 eV. Each energy had a search for lower electronic states. rev-vdW-DF2's also tested for a magnet, and the other methods have spin only where it found one. In a bond or a structure the slab's atoms are marked (s) and the layer's (l), and z is from the slab's highest atom under the layer alone. Atoms count as bonded within 1.22 times the sum of their covalent radii plus 0.1 Å, and hollows of different stacking aren't told apart. Wavenumbers are with the slab held still, so by the reduced mass the stretch of a bond to one of its atoms is too low, by up to about half where that atom is much the lighter. The layer is held still too, so the stretch of a heavy atom's bond to one of its light atoms can be several times too low. The layer's copies are spectators, and whatever the equation names is added to them. Every structure has that same count, which stay whole on the slab but are arranged anew, and its energy is taken against the layer alone, as its own search arranged it, which needn't be the lowest way. What is added can squeeze the spectators into the rest of a small cell, which can cost more than on a wide face at this coverage. Only a metal atom that is added, bare or in a complex, may bond to spectators, and not if one of its ligands is their like. Any other bond to one counts as another species, and so as another step. Whether such a layer would form, or last at a process's temperature, isn't tested here. Each reactant and product is at its lowest found, in a cell of its own with the whole layer. But Rh(CH2CHCHCH2)(Cp)* was sought by landing the free molecule, so a lower form may lie behind a barrier. A path may pass through such a form, and the values still count from the given one.", "the_layer_alone_in_rev-vdW-DF2": {"copies_by_their_bonds": {"C to 1 Rh (×5)": 3}}, "search": "The learned potential PET-MAD began 18 scans and 40 guesses with the bonds half made, tried tops in 64 further arrangements of the spectators, and refined the lowest. DFT tried 3 of its lowest paths, and a lower one may exist. Moves between sites, of the spectators too, are taken to be faster than the step.", "known_errors": ["Against 15 barriers of small molecules on Ru, Rh, Ir and NiAl, derived from measurements (three are those of functionals that match molecular beams, one of them RPBE), the mean absolute error was 0.41 eV (46% of the mean size) in rev-vdW-DF2, 0.50 (55%) in r²SCAN+rVV10, 0.35 (39%) in optB88-vdW and 0.16 (18%) in RPBE. On average rev-vdW-DF2 put the 7 from the gas 0.56 eV (77%) too low, the 5 splittings on the surface 0.29 eV (31%) too low and the 3 recombinations 0.28 eV (22%) too high. In rev-vdW-DF2, 29 differences between them of over 0.2 eV (0.87 on average) were 58% off, and 86% had the right sign. So rev-vdW-DF2 missed our pass mark (0.2 eV and 25%, with differences under 50% off and 85% right in sign). RPBE met it. Trends between faces are barely tested. No measured case had a halogen, a precursor or a large ligand, or was on Mo or a silicide.", "In all 26 whole reactions that were checked against tabulated enthalpies (of metal halides, carbonyls and RuO₄), all four methods put the way from the gaseous precursor to the film too far uphill, by a mean 1.6 to 1.9 eV a molecule (47% to 57% of the mean size). Their spread doesn't show this error, and how it's shared among the steps is unknown.", "That check is of clean faces. Among spectators only two values were checked, water's binding among O on Ru and CO's barrier to burning among O on Rh (with 0.44 of a layer, against the measured 0.5), and the mean absolute error was 0.18 eV (20% of the mean size) in rev-vdW-DF2, 0.33 (37%) in r²SCAN+rVV10, 0.18 (21%) in optB88-vdW and 0.27 (30%) in RPBE. These are too few for a pass.", "A lower arrangement may exist. A fragment that is no step's reactant has seldom had such a start.", "Of 161 random states and tops on covered faces, a search twice as long from another seed found one lower by over 0.1 eV for 29 (18%), by 1.12 eV at most, and only a higher one for 25. It found one for 1 of the 2 that had none.", "In 14 random cases with no spin in the narrower cells, VASP's r²SCAN+rVV10 gave the saddles' heights over their two ends within 0.008 eV of this program's on average (1.0% of their mean size), and 0.04 eV at worst."], "outcome": "The top is a saddle that was converged on DFT's forces, with a negative curvature along its mode. DFT relaxations from its two sides gave the structures before and after it. Those could stop at 0.05 eV/Å, so either may be a shelf and no true minimum.", "top_above_the_reactants_eV": {"covered": {"rev-vdW-DF2": 0.62, "r²SCAN+rVV10": 0.62, "optB88-vdW": 0.81, "RPBE": 1.02, "range": "0.40 eV, 52% of their mean size (0.19 eV without RPBE)"}, "clean": {"r²SCAN+rVV10": 1.0, "optB88-vdW": 1.13, "RPBE": 1.17}}, "top_above_the_free_molecule_eV": {"covered": {"rev-vdW-DF2": -2.12, "r²SCAN+rVV10": -2.71, "optB88-vdW": -1.91, "RPBE": 1.53, "range": "4.24 eV, 205% of their mean size (0.80 eV without RPBE)", "signs": "differ, but only by RPBE's"}, "clean": {"r²SCAN+rVV10": -3.38, "optB88-vdW": -2.66, "RPBE": -0.08}}, "rise_of_the_top_from_the_clean_face_eV": {"r²SCAN+rVV10": 0.66, "RPBE": 1.61, "signs": "agree"}, "entrance": "PET-MAD pressed the molecule through the layer onto the slab and lifted it off in several ways, and DFT relaxed only the highest point of the lowest one or two, with the height of its centre held and springs that keep its bonds from stretching far, which can raise it. A point whose layer then moved by over 0.8 Å is passed over, so the easiest way in may be lower. It lay 5.1 Å from the slab, and at -0.33 eV against the free molecule in rev-vdW-DF2. So no clear barrier over the gas was seen, but the potential may hide one further in.", "rates": {"about": "By transition-state theory, at kT/h over the highest in free energy of the top and the two sides, with no tunnelling, diffusion or count of equivalent paths. Where two fragments meet, a constant is per site, and is to be multiplied by both coverages. The adsorbate's atoms vibrate harmonically on a rigid slab, with imaginary modes and those under 50 cm⁻¹ raised to that, which understates the entropy of what is loosely bound. They leave out the layer's own vibrations and the entropy of its arrangements. The products apart have no energy here, so no rise to them is counted.", "°C": [200, 300, 400], "forward": {"rev-vdW-DF2_zero_point_change_to_the_top_eV": -0.16, "rev-vdW-DF2_prefactor_over_the_top_at_300_°C_per_s": "1.5e+12", "log10_rate_constant_per_s": {"rev-vdW-DF2": [7.3, 8.2, 8.8], "r²SCAN+rVV10": [7.4, 8.2, 8.9], "optB88-vdW": [5.3, 6.5, 7.4], "RPBE": [3.0, 4.7, 5.8], "range": [4.4, 3.5, 3.1], "range_without_RPBE": [2.1, 1.7, 1.5]}}, "from_the_gas": {"about": "Of an ideal gas that is trapped at every collision, and then either leaves or takes this step, on 15 sites a nm². It assumes a free way to where the path begins, which may be a ready hole in the layer, so the real chance may be orders of magnitude lower.", "collisions_per_site_and_s_at_10_Pa": [5400.0, 4900.0, 4500.0], "log10_chance_per_collision_if_the_way_in_is_free": {"rev-vdW-DF2": [0.0, 0.0, 0.0], "r²SCAN+rVV10": [0.0, 0.0, 0.0], "optB88-vdW": [0.0, 0.0, 0.0], "RPBE": [-20.5, -17.9, -16.1], "range": [20.5, 17.9, 16.1], "range_without_RPBE": [0.0, 0.0, 0.0]}}}, "in_rev-vdW-DF2": {"apart": {"Rh(CH2CHCHCH2)(Cp)*": "Rh to 5 Rh; C to 1 Rh (×4); C to 2 Rh", "H*": "H to 2 Rh"}, "along_the_path": {"before": {"eV_against_the_top_on_the_structures_mesh": -0.6, "parting_C7–H8_Å": 1.1, "bonded": "Rh to 5 Rh; C to 1 Rh (×7)"}, "top": {"eV_against_the_top_on_the_structures_mesh": 0.0, "parting_C7–H8_Å": 1.54, "bonded": "Rh to 5 Rh; C to 1 Rh (×6); C to 2 Rh; H to 2 Rh"}, "after": {"eV_against_the_top_on_the_structures_mesh": -0.27, "parting_C7–H8_Å": 2.91, "bonded": "Rh to 5 Rh; C to 1 Rh (×6); C to 2 Rh; H to 2 Rh"}}, "at_the_top": {"bonds_to_the_slab_Å": {"Rh1–Rh(s)": [2.52, 2.64, 2.64, 2.78, 2.87], "C2–Rh(s)": [2.14], "C5–Rh(s)": [2.12], "C7–Rh(s)": [2.03, 2.25], "H8–Rh(s)": [1.73, 1.9], "C12–Rh(s)": [2.23], "C14–Rh(s)": [2.14], "C16–Rh(s)": [2.3], "C20–Rh(s)": [2.19]}, "own_bonds_Å": {"C2–C5": 1.48, "C5–C7": 1.49, "Rh1–C9": 2.12, "C7–C9": 1.5, "C12–C14": 1.47, "C14–C16": 1.44, "Rh1–C18": 2.1, "C16–C18": 1.46, "C12–C20": 1.43, "C18–C20": 1.48}, "bader_charge_e": -0.49, "bader_charges_e": {"Rh1": 0.2, "C2": -0.12, "C5": -0.08, "C7": -0.19, "C9": -0.09, "C12": -0.09, "C14": -0.09, "C16": -0.1, "C18": -0.09, "C20": -0.08}, "work_function_eV": {"the_layer_alone": 4.18, "with_it": 3.95}, "wavenumbers_cm-1": "622i 79 106 121 160 169 175 187 228 262 301 303 325 376 395 423 476 498 565 571 596 603 622 667 738 751 756 759 764 773 862 865 870 930 936 950 970 993 994 1024 1048 1061 1083 1102 1226 1246 1273 1295 1341 1347 1372 1379 1427 2921 2935 2946 2979 3019 3023 3079 3112 3134 3145", "to_the_nearest_spectators_Å": ["H15–H(l) 1.70", "H11–H(l) 1.79", "H21–H(l) 2.12"], "structure_Å": "Rh1 0.00 0.00 0.76; C2 2.16 4.51 1.70; H3 2.35 5.39 2.34; H4 2.52 3.59 2.19; C5 0.79 4.46 1.15; H6 0.03 5.12 1.61; C7 0.34 3.14 0.63; H8 -1.17 3.31 0.36; C9 0.21 1.96 1.55; H10 -0.63 2.12 2.25; H11 1.13 1.91 2.15; C12 -3.35 -0.48 1.94; H13 -4.42 -0.28 2.05; C14 -2.78 -1.84 1.95; H15 -3.39 -2.70 2.20; C16 -1.39 -1.73 2.30; H17 -0.78 -2.56 2.65; C18 -1.07 -0.33 2.54; H19 -0.36 -0.03 3.32; C20 -2.32 0.43 2.32; H21 -2.50 1.41 2.74; Rh(s) -0.23 0.97 -1.56; Rh(s) 0.33 -1.66 -1.45; Rh(s) 2.16 0.09 -0.76; Rh(s) -2.51 0.52 0.13; Rh(s) -1.81 -2.12 0.07; Rh(s) 3.45 4.51 0.00; Rh(s) 1.08 5.40 -0.72; Rh(s) -0.73 3.58 -1.30; Rh(s) 1.71 2.70 -0.79; Rh(s) -3.04 3.17 0.08; H(l) -3.99 -4.22 1.71; H(l) 2.82 1.49 2.55; H(l) -2.26 3.52 2.71"}}, "notes": ["The two faces' tops are bound in unlike ways, so their difference includes a change of path.", "In RPBE the reactant lies above the free molecule at this structure, so barriers and rates from that state mean little there."], "run_times": ["a search for a fragment's layers with the learned potential PET-MAD (220 atoms): 8,551 s on 16 vCPUs (AMD EPYC).", "anneals by molecular dynamics, and relaxations with a learned potential, and not DFT (150 atoms): 144 s on one shared H100.", "relaxations with a learned potential, and not DFT (150 atoms): 2 s on one shared H100.", "rev-vdW-DF2 relaxation of a slab in our DFT code, 5 runs (150 atoms): 359 to 1,028 s each on 16 vCPUs (AMD EPYC, Intel Xeon).", "rev-vdW-DF2 single point on a slab in our DFT code, with a search for lower electronic states, 4 runs (150 to 171 atoms): 117 to 1,048 s each on 16 vCPUs (AMD EPYC, Intel Xeon).", "a search for a fragment's poses with the learned potential PET-MAD (141 atoms): 1,648 s on 16 vCPUs (AMD EPYC).", "a search for a step's saddles with the learned potential PET-MAD, 2 runs (141 to 171 atoms): 2,711 to 3,363 s each on 16 vCPUs (Intel Xeon).", "a search for a fragment's poses among spectators with the learned potential PET-MAD (171 atoms): 3,059 s on 16 vCPUs (Intel Xeon).", "rev-vdW-DF2 search for a saddle and its ends in our DFT code, with the learned potential PET-MAD choosing the steps (171 atoms): 6,445 s on 16 vCPUs (Intel Xeon).", "r²SCAN+rVV10 single point on a slab in our DFT code, with a search for lower electronic states, 2 runs (150 to 171 atoms): 335 to 929 s each on 16 vCPUs (AMD EPYC, Intel Xeon).", "optB88-vdW single point on a slab in our DFT code, with a search for lower electronic states, 2 runs (150 to 171 atoms): 151 to 198 s each on 16 vCPUs (Intel Xeon).", "RPBE single point on a slab in our DFT code, with a search for lower electronic states, 2 runs (150 to 171 atoms): 78 to 89 s each on 16 vCPUs (AMD EPYC).", "rev-vdW-DF2 force constants of an adsorbate by finite differences in our DFT code, 4 runs (171 atoms): 1,766 to 3,829 s each on 16 vCPUs (AMD EPYC, Intel Xeon)."]}